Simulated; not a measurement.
{"formula": "NiFe5O8", "space_group": "C2/m", "property": "electric field gradients and quadrupole couplings", "method": {"name": "r²SCAN+U (U = 2.4 eV on Ni and 2.5 eV on Fe)", "program": "our DFT code", "known_error": "In our tests on 74 crystals, none a known magnet or with a U, 83 quadrupole couplings lay typically 10% from the measured ones, but small ones can be far off, and in four salts with nearly degenerate d orbitals Fe's Mössbauer splittings were mostly 1.6 to 3 times too large."}, "notes": ["The gradients are for atoms at rest. Vzz is the tensor's principal value of largest size. A coupling is the size of eQVzz/h, for the isotope's tabulated quadrupole moment Q (Stone, IAEA, INDC(NDS)-0833, 2021). A site's number counts its element's sites in the structure's order.", "The gradient at Ni is less sure than the known error says. In our repeats of gradients over 0.3 × 10²¹ V/m² that passed our other checks, our DFT code's and VASP's sizes differed by over a quarter at 17 of 48 sites of Ni and 12 of 44 of Ir, against 4% of all others.", "The gradients are those of the magnetic state, whose order, uneven filling of the orbitals or slight distortion can give a site a gradient or an asymmetry that the structure's symmetry forbids. Where it makes a site's atoms differ, the largest is given. An NQR line leaves out the hyperfine field of that order, which would split it.", "The remaining notes are on the crystal's structure and ground state.", "In our tests on oxides, the gap in r²SCAN with a U missed measured ones by 0.5 eV on average, and was about as often too wide as too narrow.", "r²SCAN+U can choose the wrong magnetic order, or give one to a crystal that really has none.", "With a U, an order of the d orbitals can distort a crystal far more than it really does."], "caution": "The crystal's structure or ground state is in some doubt; see the notes after the results.", "values": {"sites": {"Ni": {"Vzz_1e21_V_per_m2": 1.19, "asymmetry": 0.09, "isotope": "61Ni", "quadrupole_coupling_size_MHz": 4.65, "highest_NQR_line_MHz": 2.33}, "Fe1": {"Vzz_1e21_V_per_m2": 17.4, "asymmetry": 0.24}, "Fe2": {"Vzz_1e21_V_per_m2": -2.25, "asymmetry": 0.18}, "Fe3": {"Vzz_1e21_V_per_m2": 0.88, "asymmetry": 0.34}, "O1": {"Vzz_1e21_V_per_m2": 3.11, "asymmetry": 0.25, "Vzz_axis": "towards a neighbouring Fe", "isotope": "17O", "quadrupole_coupling_size_MHz": 1.92, "highest_NQR_line_MHz": 0.57}, "O2": {"Vzz_1e21_V_per_m2": 3.11, "asymmetry": 0.77, "Vzz_axis": "towards a neighbouring Fe", "isotope": "17O", "quadrupole_coupling_size_MHz": 1.92, "highest_NQR_line_MHz": 0.528}, "O3": {"Vzz_1e21_V_per_m2": 3.23, "asymmetry": 0.46, "Vzz_axis": "towards a neighbouring Fe", "isotope": "17O", "quadrupole_coupling_size_MHz": 2.0, "highest_NQR_line_MHz": 0.578}}}, "structure": {"cell": {"a": 10.283, "b": 5.962, "c": 5.895, "beta": 124.98}, "sites": [["Ni", "2a", 0, 0, 0], ["Fe", "2c", 0, 0, 0.5], ["Fe", "4f", 0.25, 0.25, 0.5], ["Fe", "4i", 0.38, 0, 0.1292], ["O", "4i", 0.2468, 0, 0.2603], ["O", "4i", 0.2522, 0, 0.7374], ["O", "8j", 0.0107, 0.244, 0.2602]], "relaxed_in": "r²SCAN+U (U = 2.4 eV on Ni and 2.5 eV on Fe)", "starting_structure": "a calculated one from the Materials Project"}, "ground_state": {"method": "r²SCAN+U", "program": "our DFT code", "energy_above_hull_meV_per_atom": 0, "magnetic_order": "ferrimagnetic"}, "notes_on_the_results": {"notes": ["By Löwdin's projections, O1's p orbital along the axis of Vzz holds 1.70 electrons, and the two across it 1.77 each on average; O2's p orbital along the axis of Vzz holds 1.69 electrons, and the two across it 1.77 each on average; O3's p orbital along the axis of Vzz holds 1.69 electrons, and the two across it 1.77 each on average. These counts move charge from anions to cations, so they compare only between sites with like neighbours, and to about 0.03 electron. In our tests an imbalance of under 0.2 electron followed the gradient poorly.", "The remaining notes are on the crystal's structure and ground state.", "The crystal's relaxation began in space group R-3m with 14 atoms in the primitive cell, and didn't keep that symmetry.", "The electrons with a U may settle in several states, and this is the lowest that a search found in this cell."]}, "run_times": {"this_property": ["Our DFT code, r²SCAN+U single point with electric field gradients (14 atoms, 294 k-points, spin-polarised): 26 s on 16 vCPUs (AMD EPYC).", "Our DFT code, r²SCAN+U single point (14 atoms, 294 k-points, spin-polarised): 38 s on 16 vCPUs (AMD EPYC).", "Together these used 17 vCPU-minutes."]}}